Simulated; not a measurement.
{"formula": "TaNb2Au", "space_group": "P4mm", "property": "Bader charges", "method": {"name": "r²SCAN, with Bader's analysis of the density", "program": "our DFT code", "known_error": "In our tests on over 100 crystals, our DFT code's and VASP's mean charges of an element differed by 0.01 e in the median, and by about 0.3 e at most, in perchlorates, where our DFT code's match a calculation with all the electrons."}, "notes": ["Sites are numbered by element in the order of the structure's list, and are given only where an element's atoms differ by 0.05 e or more.", "A Bader charge is not an oxidation state: in a salt it's usually smaller, and in an alloy it also counts how the atoms share the space.", "Our own script averages the atoms' charges, and gives any maximum of the density on a bond between two like atoms of a non-metal or metalloid to those atoms.", "Electrons between the atoms, as in an electride, count as an atom's unless the density has a maximum there.", "The values leave out spin–orbit coupling."], "structure": {"cell": {"a": 3.376, "c": 6.242}, "sites": [["Ta", "1a", 0, 0, 0], ["Nb", "1a", 0, 0, 0.478], ["Nb", "1b", 0.5, 0.5, 0.2399], ["Au", "1b", 0.5, 0.5, 0.7416]], "relaxed_in": "r²SCAN", "starting_structure": "a calculated one from the Alexandria database"}, "values": {"mean_charges_e": {"Ta": 0.58, "Nb": 0.4, "Au": -1.37}, "charges_of_unlike_sites_e": {"Nb1": 0.62, "Nb2": 0.17}, "mean_basin_volumes_Å3": {"Ta": 16.6, "Nb": 16.2, "Au": 22.0}}, "ground_state": {"method": "r²SCAN", "program": "our DFT code", "energy_above_hull_meV_per_atom": 62, "magnetic_order": "none"}, "run_times": {"this_property": ["Our DFT code, r²SCAN single point with Bader charges (4 atoms, 3,072 k-points): 46 s on 4 vCPUs (Intel Xeon)."]}}